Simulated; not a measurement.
{"formula": "Al4SbAs3", "space_group": "P-43m", "property": "point defect", "of": {"defect": "Sb vacancy"}, "method": {"name": "DD-RSH-CAM supercell at one k-point, with the atoms held where r²SCAN+rVV10 left them after a search in PBEsol, and corrected for its size", "program": "Our DFT code for the hybrid's energies, with VASP 6.6.1 for the search and the defect's orbitals, our DFT code for the band gap and the permittivities, and pydefect 0.10.1 for the correction", "known_error": "Seven anion vacancies' levels were 0.2 eV from measured ones on average. Those checks against measurement, and any on this hybrid's levels in the notes, took its energies from VASP, and weren't repeated with our DFT code's, which are used here."}, "notes": ["Charges from +3 to −3 were calculated, in a supercell of 48 atoms whose images lie 10.0 Å apart. There, at one mean-value k-point, away from Γ, VASP relaxed 19 defect structures with PBEsol, and then, with r²SCAN+rVV10, the best at each charge that the defect held. A relaxation stops, often at its first step in the second functional, once it is predicted to gain under 4 meV more in the first or 8 meV in the second, and that gain is counted. One that runs out of steps may have up to 50 meV left. The size correction (after Kumagai and Oba) uses a static permittivity of 10.7.", "The remaining notes are on the crystal's structure and ground state.", "Without spin–orbit coupling, a narrow gap in r²SCAN+rVV10 of a compound of Sb, Te, Hg or Tl can be too wide as well as too narrow.", "With spin–orbit coupling a gap in r²SCAN+rVV10 is usually too narrow, so it needn't be nearer the real one than the gap without."], "caution": "Some of these results are doubtful; see the notes after them.", "structure": {"cell": {"a": 5.79}, "sites": [["Al", "4e", 0.2591, 0.2591, 0.2591], ["Sb", "1a", 0, 0, 0], ["As", "3c", 0, 0.5, 0.5]], "relaxed_in": "r²SCAN+rVV10", "starting_structure": "an ordered model of a disordered alloy, made by putting other elements into a structure from the Materials Project or the Crystallography Open Database and relaxing it with the learned potential PET-OMat"}, "values": {"host_band_gap_eV": 1.48, "stable_charges": [3, 1, -1], "further_charges_may_be_stable": true, "transition_levels": [{"charges": "+3/+1", "above_valence_band_eV": 0.11, "below_conduction_band_eV": 1.36}, {"charges": "+1/-1", "above_valence_band_eV": null, "below_conduction_band_eV": null}]}, "ground_state": {"method": "r²SCAN+rVV10", "program": "our DFT code", "energy_above_hull_meV_per_atom": 30, "magnetic_order": "none"}, "notes_on_the_results": {"notes": ["VASP then ran DD-RSH-CAM on five of the defect's structures and on the perfect cell, with the atoms held. Those are the states that were stable in r²SCAN or might become so, and the hybrid hasn't tested any other charge. The valence-band top is the perfect cell's highest level, moved by r²SCAN's step from its k-point to the true top, and the gap of 1.5 eV is DD-RSH-CAM's by our DFT code. These values leave out spin–orbit coupling, which narrows the ground state's gap by 0.14 eV. DD-RSH-CAM's share of exact exchange falls from 100% at short range to 11% at long range, which is the inverse of the crystal's electronic permittivity, and is half way between at 0.4 Å. Our DFT code then ran each of VASP's DD-RSH-CAM supercells again, with its own PAW files, starting from VASP's spins, and sought no other spin. The hybrid's energies and forces, the potentials for its size corrections and the perfect cell's levels are all our DFT code's. VASP's runs give only the shapes and heights of the defect's orbitals, which decide whether a state counts, and the atoms' shares of the spin.", "As the Fermi level rises through the gap, the defect's charge goes from +3 to +1, then −1. (+3/+1) lies 0.11 eV above the valence-band top and 1.36 eV below the conduction-band bottom. It takes more than one electron at once, but there the charge +2 lies 0.08 eV higher, so near that a negative U isn't shown.", "At a charge of +3, its 4 nearest Al (at first 2.60 Å away) move about 0.35 Å outwards. At a charge of +1, its 4 nearest Al (at first 2.60 Å away) move about 0.2 Å inwards. At a charge of −1, its 4 nearest Al (at first 2.60 Å away) move about 0.5 Å inwards.", "That near the valence-band top, and at so high a charge, (+3/+1) may not lie in the gap at all, given the error of the correction for the cell's size.", "The study in r²SCAN has these doubts, which the hybrid hasn't tested. With the Fermi level at the conduction-band bottom, As on Sb's site and a distant vacancy of As together cost 1.1 eV less, so there this vacancy may turn into such a pair.", "Separate calculations, on this crystal or similar ones, suggest that, at a charge of +3, +2, +1, 0, −1, −2 or −3, the vacancy may have a lower structure than this search found, in which an atom of another element has left its own site for the empty one. So the values that this is estimated to change most aren't given, and others may be off by some tenths of an eV. The other values and notes are for the structures that were found, which may persist behind a barrier that wasn't calculated."]}, "run_times": {"this_property": ["Our DFT code, r²SCAN DFPT permittivity and Born charges with their ground state (8 atoms, 108 k-points, 500-point k-mesh for the density and further k-points of its own for the field's response): 38 s on 4 vCPUs (AMD EPYC).", "Our DFT code, RPA@r²SCAN dielectric matrix at one q-point with its ground state (8 atoms, 4 k-points, 810 empty bands, 150 eV screening cutoff): 8 s on 16 vCPUs (AMD EPYC).", "Our DFT code, DD-RSH-CAM single point (8 atoms, 5×5×5 k-mesh): 26 s on 16 vCPUs (AMD EPYC).", "Our DFT code, DD-RSH-CAM's screened stand-in single point with band energies (8 atoms, 5×5×5 k-mesh, bands at 1 k-point): 26 s on 16 vCPUs (AMD EPYC).", "Our DFT code, r²SCAN single point, 2 runs (8 atoms): 7 s (54 k-points) and 8 s (256 k-points) on 4 vCPUs (AMD EPYC).", "Our DFT code, r²SCAN single point with band energies, 3 runs (8 atoms): from 5 s (54 k-points, bands at 2 k-points) to 8 s (54 k-points, bands at 19 k-points) on 4 vCPUs (AMD EPYC), summing to 19 s.", "Our DFT code, HSE06 single point with band energies (8 atoms, 5×5×5 k-mesh, bands at 1 k-point): 29 s on 16 vCPUs (AMD EPYC).", "Our DFT code, r²SCAN DFPT Γ-point phonons, permittivity and Born charges with their ground state (8 atoms, 108 k-points, 500-point k-mesh for the density and further k-points of its own for the field's response): 20 s on 16 vCPUs (AMD EPYC).", "pydefect, finite-size charge corrections, 30 runs: 2 to 3 s each on 4 vCPUs, summing to 65 s.", "Our DFT code, DD-RSH-CAM single point of a supercell, 6 runs (1 k-point): from 46 s (47 atoms) to 3.5 min (47 atoms, spin-polarised) on 4 vCPUs (Intel Xeon), summing to 13 min.", "Its runs, timed or not, include those on the perfect crystal, and the semilocal search for the defect's structures."]}}